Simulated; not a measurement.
{"formula": "MnO(SeO4)", "space_group": "C2/c", "property": "relaxed structure and formation energy", "method": {"name": "r²SCAN+U (U = 1.7 eV on Mn)", "program": "dft", "known_error": "On oxides and halides with a U in our tests, it missed measured formation enthalpies by 0.03 eV per atom and volumes by 1% on average. Its competing phases and elements may have used any of our builds. Put on one zero, their energies agreed within 0.13 meV per atom in nine of ten, but about one magnetic run in fifty ended in another state."}, "notes": ["A learned potential took the relaxation's first steps, and DFT finished it. No distortion of lower symmetry was looked for, except any that an order of spins or orbitals brings, so the crystal may be unstable against one.", "The hull is built from a list of measured and predicted phases of these elements, in the same method. Most of those were relaxed by a learned potential and then loosely by DFT, which in a few left the potential's cell as it was.", "The energies of the metals with a U, and of O₂, F₂ and Cl₂, each have a shift that is fitted to measured formation enthalpies.", "A label such as O1 counts that element's sites, in the structure's order.", "The formation energy is relative to Mn's fitted energy, trigonal Se and O₂'s fitted energy.", "The relaxed crystal is itself among the listed phases, one from the Materials Project.", "In our tests on oxides, the gap in r²SCAN with a U missed measured ones by 0.5 eV on average, and was about as often too wide as too narrow.", "r²SCAN+U can choose the wrong magnetic order, or give one to a crystal that really has none."], "structure": {"cell": {"a": 6.434, "b": 8.359, "c": 6.822, "beta": 113.72}, "sites": [["Mn", "4a", 0, 0, 0], ["Se", "4e", 0, 0.3172, 0.25], ["O", "4e", 0, 0.9349, 0.25], ["O", "8f", 0.118, 0.2091, 0.1193], ["O", "8f", 0.1895, 0.4323, 0.4322]], "relaxed_in": "r²SCAN+U (U = 1.7 eV on Mn)", "before_relaxation": {"source": "a calculated one from the Materials Project", "space_group": "C2/c", "cell": {"a": 6.907, "b": 8.523, "c": 7.028, "beta": 114.08}, "sites": [["Mn", "4a", 0, 0, 0], ["Se", "4e", 0, 0.3287, 0.25], ["O", "4e", 0, 0.9338, 0.25], ["O", "8f", 0.0969, 0.2209, 0.1085], ["O", "8f", 0.1878, 0.4459, 0.4181]]}}, "values": {"formation_energy_eV_per_atom": -1.064, "energy_above_hull_meV_per_atom": 108, "band_gap_eV": 0.85, "gap_is_direct": false, "least_direct_gap_eV": 0.89, "density_g_per_cm3": 4.23, "volume_Å3_per_atom": 12.0, "magnetic_order": "antiferromagnetic", "kind_of_order_is_decided_in_this_method": true, "net_moment_μB_per_formula_unit": 0.0, "dimensions_of_bonding": 3, "is_polar": false, "nearest_neighbours_Å": {"Se–O": 1.65, "Mn–O": 1.79}, "neighbours": {"Mn": "6 O (2 at 1.79, 2 at 1.94 and 2 at 1.95 Å) [MnO₆ octahedron, angles 85 to 95°]", "Se": "4 O at 1.65 Å [SeO₄ tetrahedron, angles 106 to 114°]", "O1": "2 Mn at 1.79 Å (145° apart)", "O2": "1 Se at 1.65 Å and 1 Mn at 1.95 Å (Se–O–Mn 122°)", "O3": "1 Se at 1.65 Å and 1 Mn at 1.94 Å (Se–O–Mn 136°)"}, "shortest_distances_of_other_pairs_Å": {"Mn–Mn": 3.41}, "lowest_mixture_of_other_formulas": [{"formula": "Mn(SeO3)2", "space_group": "P2_1/c", "share_of_atoms": 0.643, "formation_energy_eV_per_atom": -1.211, "structure_is_from": "the Materials Project"}, {"formula": "MnO2", "space_group": "P4_2/mnm", "share_of_atoms": 0.214, "formation_energy_eV_per_atom": -1.836, "structure_is_from": "the Materials Project"}, {"formula": "O2", "share_of_atoms": 0.143}], "energy_above_that_mixture_meV_per_atom": 108}, "notes_on_the_results": {"notes": ["Through its 6 O, Mn shares corners with 2 Mn (Mn–O–Mn 145°) and 4 Se. Through its 4 O, Se shares corners with 4 Mn.", "Another structure of this formula, one from the Materials Project in space group P2_1/c, lies 274 meV per atom above the crystal.", "Occupations of the d shells' natural orbitals, out of 1 for each spin, with U = 1.7 eV on Mn: Mn, majority 0.99 × 2, 0.98, 0.46, 0.39 and minority 0.36, 0.26, 0.25, 0.19, 0.09.", "The band gap is indirect, from a point near k = (0.6, 0.07, −0.5) to the zone-boundary point k = (0, 1, 0). The least direct gap lies at a point near k = (0.22, 0.77, −0.47). Here k is in the reciprocal axes of the conventional cell."]}, "run_times": {"relaxation_and_ground_state": ["r²SCAN+U single point, 9 runs (14 atoms): from 7 s (63 k-points, spin-polarised) to 95 s (245 k-points, spin-polarised) on 4 vCPUs, summing to 4.1 min.", "r²SCAN+U single point, 23 runs (spin-polarised): from 6 s (14 atoms, 144 k-points, light settings) to 40 s (28 atoms, 90 k-points, light settings) on 16 vCPUs, summing to 5.6 min.", "r²SCAN+U search for the lowest filling of the orbitals (14 atoms, 18 k-points, spin-polarised, light settings): 2.6 min on 4 vCPUs (Intel Xeon Platinum 8259CL).", "r²SCAN+U relaxation, 2 runs (spin-polarised): 32 s (28 atoms, 60 k-points, 7 steps) and 38 s (14 atoms, 245 k-points, 11 steps) on 16 vCPUs (AMD EPYC).", "r²SCAN+U relaxation (14 atoms, 120 k-points, spin-polarised, 7 steps): 5 s on one H100 GPU.", "r²SCAN+U single point with band energies, 3 runs (14 atoms, 245 k-points, spin-polarised): from 14 s (bands at 93 k-points) to 21 s (bands at 407 k-points) on 16 vCPUs, summing to 54 s.", "Together these used 2.5 vCPU-hours and 5 s of an H100."]}}